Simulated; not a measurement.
{"formula": "Ca4Mg3Ag", "space_group": "P4/mmm", "property": "electric field gradients and quadrupole couplings", "method": {"name": "r²SCAN", "program": "our DFT code", "known_error": "In our tests on 74 crystals, 83 quadrupole couplings of various elements lay typically 10% from the measured ones, and within 25% four times in five, though small ones can be far off."}, "notes": ["The gradients are for atoms at rest. Vzz is the tensor's principal value of largest size. A coupling is the size of eQVzz/h, for the isotope's tabulated quadrupole moment Q (Stone, IAEA, INDC(NDS)-0833, 2021). A site's number counts its element's sites in the structure's order."], "caution": "Some of these results are doubtful; see the notes after them.", "structure": {"cell": {"a": 3.874, "c": 15.772}, "sites": [["Ca", "2g", 0, 0, 0.1291], ["Ca", "2g", 0, 0, 0.389], ["Mg", "1c", 0.5, 0.5, 0], ["Mg", "2h", 0.5, 0.5, 0.2574], ["Ag", "1d", 0.5, 0.5, 0.5]], "relaxed_in": "r²SCAN", "starting_structure": "a calculated one from the Alexandria database"}, "values": {"sites": {"Ca1": {"Vzz_1e21_V_per_m2": -0.07, "asymmetry": 0.0, "isotope": "43Ca", "quadrupole_coupling_size_MHz": 0.064, "highest_NQR_line_MHz": 0.014}, "Ca2": {"Vzz_1e21_V_per_m2": 0.35, "asymmetry": 0.0, "isotope": "43Ca", "quadrupole_coupling_size_MHz": 0.343, "highest_NQR_line_MHz": 0.073}, "Mg1": {"Vzz_1e21_V_per_m2": -0.16, "asymmetry": 0.0, "Vzz_axis": "along c", "isotope": "25Mg", "quadrupole_coupling_size_MHz": 0.786, "highest_NQR_line_MHz": 0.236}, "Mg2": {"Vzz_1e21_V_per_m2": 0.14, "asymmetry": 0.0, "Vzz_axis": "along c", "isotope": "25Mg", "quadrupole_coupling_size_MHz": 0.692, "highest_NQR_line_MHz": 0.208}, "Ag": {"Vzz_1e21_V_per_m2": -1.98, "asymmetry": 0.0}}}, "ground_state": {"method": "r²SCAN", "program": "our DFT code", "energy_above_hull_meV_per_atom": 42, "magnetic_order": "none"}, "repeats": [{"of": "a calculation of field gradients", "report": ["Electric field gradients at Mg, by VASP in r²SCAN, for the crystal at rest. Vzz is the tensor's principal value of largest size, in 10²¹ V/m², and η its asymmetry. C_Q is the size of eQVzz/h, for ²⁵Mg, which has spin 5/2 and Q = +199 mb. Every atom is held where it was in our DFT code's calculation of the field gradients.", "Mg1: Vzz = −0.197 along c and η = 0, so ²⁵Mg has C_Q = 0.947 MHz and its highest NQR line at 0.284 MHz.", "Mg2: Vzz = +0.150 along c and η = 0, so ²⁵Mg has C_Q = 0.721 MHz and its highest NQR line at 0.216 MHz.", "Of these sites Mg1 counts, since its gradient is the largest.", "Vzz at other sites: Ca1 −0.06, Ca2 +0.34, Ag −1.92.", "In our tests in r²SCAN, gradients of under 10²¹ V/m² differed between the two codes by 0.09 × 10²¹ or more at one site in ten.", "The number of sites follows from the structure, which the repeat holds, so it isn't checked."]}], "notes_on_the_results": {"notes": ["At Ca1, Ca2 and Ag, a coarser mesh of k-points may change the gradient by up to a quarter, or by 0.04 × 10²¹ V/m² where it is small."]}, "run_times": {"this_property": ["Our DFT code, r²SCAN single point with electric field gradients (8 atoms, 1,734 k-points): 10 s on 16 vCPUs (AMD EPYC).", "Our DFT code, r²SCAN single point with electric field gradients (8 atoms, 864 k-points): 20 s on 4 vCPUs (AMD EPYC).", "Together these used 4.0 vCPU-minutes."]}}